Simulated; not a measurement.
{"formula": "Ti3Fe2Ni", "space_group": "P4/mmm", "property": "magnetic moments under pressure", "method": {"name": "r²SCAN, from cells of slightly less and more volume with the shape and atoms relaxed, at 0 K", "program": "dft", "known_error": "In our tests of r²SCAN on three strongly magnetic metals, the net moment's fall with pressure was within 12% of the measured one in two of them, but three times too small in YFe₂, and in 29 crystals whose d ln m/d ln V was 1 or more, another meta-GGA found no magnetic order in half, and typically differed by a factor of two in the rest."}, "notes": ["The remaining notes are on the crystal's structure and ground state.", "r²SCAN puts the magnetic metals Cr, Fe and Co too low in energy beside many of their compounds, so one that has been made can seem unstable, most of all where that element is among its competing phases.", "r²SCAN can give a metal moments that are too large, or that the real one lacks, and can choose the wrong order."], "structure": {"cell": {"a": 2.994, "c": 8.898}, "sites": [["Ti", "1a", 0, 0, 0], ["Ti", "2g", 0, 0, 0.3291], ["Fe", "2h", 0.5, 0.5, 0.1705], ["Ni", "1d", 0.5, 0.5, 0.5]], "relaxed_in": "r²SCAN", "starting_structure": "a calculated one from the Alexandria database"}, "values": {"log_moment_slope_with_log_volume": 3.7, "hydrostatic_bulk_modulus_GPa": 146}, "ground_state": {"method": "r²SCAN", "program": "dft", "energy_above_hull_meV_per_atom": 15, "magnetic_order": "ferrimagnetic"}, "notes_on_the_results": {"notes": ["With 2% less and more volume (steps of 0.02 in ln V), and the shape and atoms relaxed, in the same magnetic order, the pressure changes by +3.06 and −2.79 GPa, which is a bulk modulus of 146 GPa. Each 1% of volume changes a by 0.33% and c by 0.34%.", "The integral of the spin density's size, which is 0.95 μB per atom, changes by −7.51% when squeezed and by +7.30% when stretched, so d ln m/d ln V is 3.70. The net moment changes by −0.026 and +0.035 μB per formula unit."]}, "run_times": {"this_property": ["r²SCAN relaxation in a fixed cell, 7 runs (6 atoms, 1,152 k-points, spin-polarised): from 11 s (1 step) to 19 s (3 steps) on 16 vCPUs, summing to 96 s."]}}